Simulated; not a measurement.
{"material": "amorphous Ti₀.₈Lu₀.₂O₁.₉ on GaN", "family": "amorphous insulators on GaN and silicon carbide", "design": {"channel": "GaN", "host": "Ti", "guest": "Lu", "share": 0.2, "nitrogen": 0}, "what": "one periodic stack of amorphous Ti₀.₈Lu₀.₂O₁.₉ and GaN(0001), with two interfaces", "formula": "Ga120Lu8Ti32H18N120O85", "method": "Quenched from the melt with the learned potential PET-MAD, and partly relaxed in r²SCAN with the channel's inner planes held. The barriers use this stack's line-up, HSE06 edges for the channel, and dielectric-dependent PBE0 edges for the vibrating glass. The channel is two mirrored halves, whose backs are capped with hydrogen and face each other across a gap.", "check_against_measurements": {"summary": "Barriers for holes were compared with 18 photoemission values from three groups, mostly of simple oxides on GaN. A change of insulator within one group's values was 0.63 eV off, against 1.03 eV for predicting no change, but among the metal oxides alone it was hardly better than predicting no change. Barriers for electrons failed the same check (1.6 eV off, no better than no change), and oxynitrides, the interface's own dipole and the other properties are unchecked.", "properties": {"barrier for holes": {"bar": "missed, with an error in a change of 0.63 eV, where 0.5 was allowed and predicting no change gives 1.03", "least_change_taken_as_resolved": "0.65 eV"}}, "failed": {"barrier for electrons": "an error in a change of 1.63 eV, against a bar of 0.50 and 1.60 for predicting no change"}}, "known_limit": "Against 12 measured cases on GaN and SiC, ten of this method's conduction edges were within about 0.8 eV, as often high as low. MgO's was about 3 eV too low, and that of an oxide of Al and Ti 1.5 eV too high. So a change in the barrier for electrons between insulators was no better than predicting none.", "caveats": ["By our own rule, a cell is partly crystallised if its cations' strongest Bragg peak is over half a perfect crystal's. Glassy ones have 0.15 to 0.4 of it, and some lie between.", "The hybrid's gaps of these glasses can miss those of real films by about 2 eV either way. Silica's is 9.9 eV against a measured 8.9 (Afanas'ev and Stesmans, 2000), and MgO's barriers on GaN are 2.3 eV for holes and 0.1 for electrons, against a measured 1.2 and 2.8 (Supardan and colleagues, 2019)."], "against_photoemission": "This very pair wasn't compared. In the check's TiO₂ on GaN, the insulator's conduction edge over the channel's valence edge is 0.53 eV above one group's measured value, and the barrier for holes is 0.34 eV above one group's measured value. This design may miss by another amount.", "quench_ps": 13.8, "partly_crystallised": false, "strongest_bragg_peak_of_the_cations": 0.201, "barriers_ev": {"electrons": 0.651, "holes": 0.797}, "r2scan_gap_at_one_k_point_ev": 2.422, "largest_force_left_ev_angstrom": 0.059, "structure_from_learned_potential": {"lattice_angstrom": [[9.567, 5.524, 0.0], [-9.567, 5.524, 0.0], [0.0, 0.0, 48.094]], "sites_fractional": [["Ga", 0.9994, 0.5053, 0.5822], ["Ga", 0.1673, 0.8394, 0.5847], ["Ga", 0.0056, 0.0097, 0.5838], ["Ga", 0.1688, 0.3467, 0.5825], ["Ga", 0.336, 0.6736, 0.5813], ["Ga", 0.3373, 0.1711, 0.5824], ["Ga", 0.5039, 0.5062, 0.5844], ["Ga", 0.6648, 0.8352, 0.5834], ["Ga", 0.505, 0.0008, 0.5841], ["Ga", 0.6713, 0.3383, 0.5848], ["Ga", 0.8338, 0.6711, 0.5825], ["Ga", 0.8365, 0.1721, 0.5837], ["N", 0.1671, 0.6738, 0.5699], ["N", 0.3372, 0.0029, 0.5708], ["N", 0.1724, 0.1784, 0.5701], ["N", 0.3388, 0.5069, 0.5699], ["N", 0.502, 0.8368, 0.5686], ["N", 0.5045, 0.3385, 0.5709], ["N", 0.6675, 0.6703, 0.5698], ["N", 0.8346, 0.0025, 0.5711], ["N", 0.6684, 0.171, 0.5707], ["N", 0.8334, 0.5041, 0.5696], ["N", 0.0014, 0.8398, 0.5706], ["N", 0.9998, 0.3389, 0.5691], ["Ga", 0.1665, 0.6679, 0.5294], ["Ga", 0.3341, 0.9998, 0.5299], ["Ga", 0.1674, 0.1683, 0.5294], ["Ga", 0.3345, 0.5007, 0.5293], ["Ga", 0.5007, 0.8342, 0.5289], ["Ga", 0.5013, 0.3344, 0.5299], ["Ga", 0.6664, 0.667, 0.5295], ["Ga", 0.8333, 0.0001, 0.53], ["Ga", 0.6668, 0.1673, 0.53], ["Ga", 0.8329, 0.5, 0.5293], ["Ga", 0.0004, 0.8342, 0.5298], ["Ga", 0.9996, 0.3337, 0.529], ["N", 0.0, 0.5, 0.5161], ["N", 0.1667, 0.8333, 0.5161], ["N", 0.0, 0.0, 0.5161], ["N", 0.1667, 0.3333, 0.5161], ["N", 0.3333, 0.6667, 0.5161], ["N", 0.3333, 0.1667, 0.5161], ["N", 0.5, 0.5, 0.5161], ["N", 0.6667, 0.8333, 0.5161], ["N", 0.5, 0.0, 0.5161], ["N", 0.6667, 0.3333, 0.5161], ["N", 0.8333, 0.6667, 0.5161], ["N", 0.8333, 0.1667, 0.5161], ["Ga", 0.0, 0.5, 0.4754], ["Ga", 0.1667, 0.8333, 0.4754], ["Ga", 0.0, 0.0, 0.4754], ["Ga", 0.1667, 0.3333, 0.4754], ["Ga", 0.3333, 0.6667, 0.4754], ["Ga", 0.3333, 0.1667, 0.4754], ["Ga", 0.5, 0.5, 0.4754], ["Ga", 0.6667, 0.8333, 0.4754], ["Ga", 0.5, 0.0, 0.4754], ["Ga", 0.6667, 0.3333, 0.4754], ["Ga", 0.8333, 0.6667, 0.4754], ["Ga", 0.8333, 0.1667, 0.4754], ["N", 0.1667, 0.6667, 0.4621], ["N", 0.3333, 1.0, 0.4621], ["N", 0.1667, 0.1667, 0.4621], ["N", 0.3333, 0.5, 0.4621], ["N", 0.5, 0.8333, 0.4621], ["N", 0.5, 0.3333, 0.4621], ["N", 0.6667, 0.6667, 0.4621], ["N", 0.8333, 1.0, 0.4621], ["N", 0.6667, 0.1667, 0.4621], ["N", 0.8333, 0.5, 0.4621], ["N", 0.0, 0.8333, 0.4621], ["N", 1.0, 0.3333, 0.4621], ["Ga", 0.1667, 0.6667, 0.4214], ["Ga", 0.3333, 1.0, 0.4214], ["Ga", 0.1667, 0.1667, 0.4214], ["Ga", 0.3333, 0.5, 0.4214], ["Ga", 0.5, 0.8333, 0.4214], ["Ga", 0.5, 0.3333, 0.4214], ["Ga", 0.6667, 0.6667, 0.4214], ["Ga", 0.8333, 1.0, 0.4214], ["Ga", 0.6667, 0.1667, 0.4214], ["Ga", 0.8333, 0.5, 0.4214], ["Ga", 0.0, 0.8333, 0.4214], ["Ga", 1.0, 0.3333, 0.4214], ["N", 0.0, 0.5, 0.4081], ["N", 0.1667, 0.8333, 0.4081], ["N", 0.0, 0.0, 0.4081], ["N", 0.1667, 0.3333, 0.4081], ["N", 0.3333, 0.6667, 0.4081], ["N", 0.3333, 0.1667, 0.4081], ["N", 0.5, 0.5, 0.4081], ["N", 0.6667, 0.8333, 0.4081], ["N", 0.5, 0.0, 0.4081], ["N", 0.6667, 0.3333, 0.4081], ["N", 0.8333, 0.6667, 0.4081], ["N", 0.8333, 0.1667, 0.4081], ["Ga", 0.0, 0.5, 0.3674], ["Ga", 0.1667, 0.8333, 0.3674], ["Ga", 0.0, 0.0, 0.3674], ["Ga", 0.1667, 0.3333, 0.3674], ["Ga", 0.3333, 0.6667, 0.3674], ["Ga", 0.3333, 0.1667, 0.3674], ["Ga", 0.5, 0.5, 0.3674], ["Ga", 0.6667, 0.8333, 0.3674], ["Ga", 0.5, 0.0, 0.3674], ["Ga", 0.6667, 0.3333, 0.3674], ["Ga", 0.8333, 0.6667, 0.3674], ["Ga", 0.8333, 0.1667, 0.3674], ["N", 0.1667, 0.6667, 0.3541], ["N", 0.3333, 1.0, 0.3541], ["N", 0.1667, 0.1667, 0.3541], ["N", 0.3333, 0.5, 0.3541], ["N", 0.5, 0.8333, 0.3541], ["N", 0.5, 0.3333, 0.3541], ["N", 0.6667, 0.6667, 0.3541], ["N", 0.8333, 1.0, 0.3541], ["N", 0.6667, 0.1667, 0.3541], ["N", 0.8333, 0.5, 0.3541], ["N", 0.0, 0.8333, 0.3541], ["N", 1.0, 0.3333, 0.3541], ["H", 0.3333, 1.0, 0.3329], ["H", 0.1667, 0.1667, 0.3329], ["H", 0.3333, 0.5, 0.3329], ["H", 0.5, 0.8333, 0.3329], ["H", 0.6667, 0.6667, 0.3329], ["H", 0.6667, 0.1667, 0.3329], ["H", 0.8333, 0.5, 0.3329], ["H", 0.0, 0.8333, 0.3329], ["H", 1.0, 0.3333, 0.3329], ["Ga", 0.9996, 0.5019, 0.9992], ["Ga", 0.1643, 0.8348, 0.0018], ["Ga", 0.9932, 0.0013, 0.9988], ["Ga", 0.1602, 0.3305, 0.9972], ["Ga", 0.3251, 0.6676, 0.003], ["Ga", 0.3272, 0.164, 0.0004], ["Ga", 0.4922, 0.4985, 0.0003], ["Ga", 0.6591, 0.8345, 0.9985], ["Ga", 0.4979, 0.0012, 0.0028], ["Ga", 0.6628, 0.3356, 0.9982], ["Ga", 0.8297, 0.6655, 0.0069], ["Ga", 0.8291, 0.1685, 0.9995], ["N", 0.16, 0.6677, 0.0149], ["N", 0.3293, 0.0004, 0.0149], ["N", 0.1615, 0.1652, 0.013], ["N", 0.3259, 0.4974, 0.0132], ["N", 0.4957, 0.8325, 0.0146], ["N", 0.4958, 0.3342, 0.0129], ["N", 0.6619, 0.6665, 0.0126], ["N", 0.8243, 0.9976, 0.0131], ["N", 0.665, 0.1721, 0.0132], ["N", 0.8306, 0.4989, 0.0136], ["N", 0.9956, 0.8352, 0.0131], ["N", 0.9977, 0.3355, 0.0129], ["Ga", 0.1654, 0.6663, 0.0547], ["Ga", 0.3332, 0.0006, 0.0547], ["Ga", 0.1662, 0.1671, 0.0534], ["Ga", 0.3313, 0.4982, 0.0538], ["Ga", 0.5, 0.8333, 0.0546], ["Ga", 0.4998, 0.3331, 0.0535], ["Ga", 0.6642, 0.6669, 0.0544], ["Ga", 0.832, 0.9998, 0.0534], ["Ga", 0.6675, 0.1681, 0.0538], ["Ga", 0.8332, 0.4978, 0.0545], ["Ga", 0.0012, 0.8357, 0.0546], ["Ga", 0.0005, 0.3336, 0.0533], ["N", 0.0, 0.5, 0.0673], ["N", 0.1667, 0.8333, 0.0673], ["N", 0.0, 0.0, 0.0673], ["N", 0.1667, 0.3333, 0.0673], ["N", 0.3333, 0.6667, 0.0673], ["N", 0.3333, 0.1667, 0.0673], ["N", 0.5, 0.5, 0.0673], ["N", 0.6667, 0.8333, 0.0673], ["N", 0.5, 0.0, 0.0673], ["N", 0.6667, 0.3333, 0.0673], ["N", 0.8333, 0.6667, 0.0673], ["N", 0.8333, 0.1667, 0.0673], ["Ga", 0.0, 0.5, 0.108], ["Ga", 0.1667, 0.8333, 0.108], ["Ga", 0.0, 0.0, 0.108], ["Ga", 0.1667, 0.3333, 0.108], ["Ga", 0.3333, 0.6667, 0.108], ["Ga", 0.3333, 0.1667, 0.108], ["Ga", 0.5, 0.5, 0.108], ["Ga", 0.6667, 0.8333, 0.108], ["Ga", 0.5, 0.0, 0.108], ["Ga", 0.6667, 0.3333, 0.108], ["Ga", 0.8333, 0.6667, 0.108], ["Ga", 0.8333, 0.1667, 0.108], ["N", 0.1667, 0.6667, 0.1213], ["N", 0.3333, 1.0, 0.1213], ["N", 0.1667, 0.1667, 0.1213], ["N", 0.3333, 0.5, 0.1213], ["N", 0.5, 0.8333, 0.1213], ["N", 0.5, 0.3333, 0.1213], ["N", 0.6667, 0.6667, 0.1213], ["N", 0.8333, 1.0, 0.1213], ["N", 0.6667, 0.1667, 0.1213], ["N", 0.8333, 0.5, 0.1213], ["N", 0.0, 0.8333, 0.1213], ["N", 1.0, 0.3333, 0.1213], ["Ga", 0.1667, 0.6667, 0.162], ["Ga", 0.3333, 1.0, 0.162], ["Ga", 0.1667, 0.1667, 0.162], ["Ga", 0.3333, 0.5, 0.162], ["Ga", 0.5, 0.8333, 0.162], ["Ga", 0.5, 0.3333, 0.162], ["Ga", 0.6667, 0.6667, 0.162], ["Ga", 0.8333, 1.0, 0.162], ["Ga", 0.6667, 0.1667, 0.162], ["Ga", 0.8333, 0.5, 0.162], ["Ga", 0.0, 0.8333, 0.162], ["Ga", 1.0, 0.3333, 0.162], ["N", 0.0, 0.5, 0.1753], ["N", 0.1667, 0.8333, 0.1753], ["N", 0.0, 0.0, 0.1753], ["N", 0.1667, 0.3333, 0.1753], ["N", 0.3333, 0.6667, 0.1753], ["N", 0.3333, 0.1667, 0.1753], ["N", 0.5, 0.5, 0.1753], ["N", 0.6667, 0.8333, 0.1753], ["N", 0.5, 0.0, 0.1753], ["N", 0.6667, 0.3333, 0.1753], ["N", 0.8333, 0.6667, 0.1753], ["N", 0.8333, 0.1667, 0.1753], ["Ga", 0.0, 0.5, 0.216], ["Ga", 0.1667, 0.8333, 0.216], ["Ga", 0.0, 0.0, 0.216], ["Ga", 0.1667, 0.3333, 0.216], ["Ga", 0.3333, 0.6667, 0.216], ["Ga", 0.3333, 0.1667, 0.216], ["Ga", 0.5, 0.5, 0.216], ["Ga", 0.6667, 0.8333, 0.216], ["Ga", 0.5, 0.0, 0.216], ["Ga", 0.6667, 0.3333, 0.216], ["Ga", 0.8333, 0.6667, 0.216], ["Ga", 0.8333, 0.1667, 0.216], ["N", 0.1667, 0.6667, 0.2293], ["N", 0.3333, 1.0, 0.2293], ["N", 0.1667, 0.1667, 0.2293], ["N", 0.3333, 0.5, 0.2293], ["N", 0.5, 0.8333, 0.2293], ["N", 0.5, 0.3333, 0.2293], ["N", 0.6667, 0.6667, 0.2293], ["N", 0.8333, 1.0, 0.2293], ["N", 0.6667, 0.1667, 0.2293], ["N", 0.8333, 0.5, 0.2293], ["N", 0.0, 0.8333, 0.2293], ["N", 1.0, 0.3333, 0.2293], ["H", 0.3333, 1.0, 0.2505], ["H", 0.1667, 0.1667, 0.2505], ["H", 0.3333, 0.5, 0.2505], ["H", 0.5, 0.8333, 0.2505], ["H", 0.6667, 0.6667, 0.2505], ["H", 0.6667, 0.1667, 0.2505], ["H", 0.8333, 0.5, 0.2505], ["H", 0.0, 0.8333, 0.2505], ["H", 1.0, 0.3333, 0.2505], ["O", 0.0052, 0.5382, 0.6207], ["O", 0.5361, 0.9818, 0.6212], ["O", 0.9754, 0.6059, 0.6701], ["O", 0.0021, 0.0128, 0.7235], ["O", 0.4617, 0.1432, 0.918], ["Ti", 0.1506, 0.539, 0.6397], ["O", 0.7053, 0.6757, 0.7574], ["O", 0.5006, 0.3029, 0.6751], ["O", 0.3019, 0.6546, 0.9644], ["O", 0.9706, 0.1315, 0.8021], ["O", 0.2423, 0.0384, 0.7808], ["Lu", 0.2711, 0.677, 0.8161], ["O", 0.1626, 0.8801, 0.6226], ["O", 0.9251, 0.1236, 0.9071], ["Ti", 0.9661, 0.4799, 0.6929], ["O", 0.0872, 0.7107, 0.8318], ["Ti", 0.4197, 0.3344, 0.6449], ["Ti", 0.3086, 0.6427, 0.7054], ["Ti", 0.8185, 0.1657, 0.8846], ["O", 0.505, 0.4042, 0.8373], ["Ti", 0.8704, 0.9686, 0.6896], ["O", 0.2287, 0.9577, 0.7232], ["O", 0.3957, 0.6938, 0.8538], ["O", 0.1351, 0.2983, 0.9597], ["O", 0.6018, 0.4481, 0.7262], ["O", 0.5767, 0.6308, 0.81], ["O", 0.4739, 0.7942, 0.7957], ["O", 0.0491, 0.4767, 0.8095], ["Ti", 0.569, 0.7251, 0.8412], ["Ti", 0.608, 0.3048, 0.8269], ["O", 0.2833, 0.0327, 0.675], ["O", 0.3698, 0.8306, 0.7191], ["Ti", 0.1948, 0.9005, 0.8425], ["Ti", 0.4056, 0.8279, 0.7596], ["O", 0.7834, 0.4542, 0.8263], ["O", 0.1763, 0.8462, 0.9634], ["Ti", 0.4827, 0.0849, 0.8843], ["O", 0.1858, 0.4212, 0.8686], ["O", 0.5345, 0.7094, 0.6669], ["Lu", 0.7546, 0.0564, 0.8131], ["O", 0.9148, 0.6069, 0.775], ["O", 0.6956, 0.3454, 0.6235], ["O", 0.3366, 0.9369, 0.8194], ["Ti", 0.4187, 0.4181, 0.7312], ["Ti", 0.8358, 0.8698, 0.7477], ["O", 0.3752, 0.623, 0.9129], ["O", 0.7436, 0.8822, 0.7177], ["O", 0.9789, 0.9126, 0.776], ["O", 0.3454, 0.17, 0.6218], ["O", 0.3242, 0.6867, 0.6197], ["Ti", 0.4475, 0.6497, 0.9478], ["Ti", 0.1805, 0.0243, 0.6414], ["Lu", 0.4856, 0.3367, 0.9383], ["Ti", 0.4721, 0.8049, 0.6445], ["O", 0.0511, 0.0568, 0.6209], ["Ti", 0.3534, 0.5381, 0.8802], ["O", 0.4586, 0.7033, 0.7466], ["O", 0.7034, 0.8969, 0.8407], ["O", 0.6631, 0.4594, 0.9072], ["Lu", 0.1069, 0.8368, 0.7574], ["O", 0.0653, 0.0512, 0.6735], ["O", 0.5461, 0.154, 0.7103], ["Lu", 0.6937, 0.1486, 0.6486], ["O", 0.6038, 0.7899, 0.9619], ["O", 0.4837, 0.0188, 0.7638], ["Lu", 0.0329, 0.2137, 0.648], ["O", 0.3607, 0.5081, 0.7089], ["O", 0.2308, 0.747, 0.7737], ["O", 0.5656, 0.6128, 0.8704], ["Lu", 0.0905, 0.3216, 0.8294], ["Ti", 0.4009, 0.4115, 0.806], ["Ti", 0.974, 0.1525, 0.9448], ["O", 0.3419, 0.1534, 0.9625], ["O", 0.8417, 0.1766, 0.9618], ["Ti", 0.1568, 0.698, 0.9395], ["O", 0.4887, 0.9959, 0.9651], ["Ti", 0.1768, 0.0737, 0.7066], ["O", 0.625, 0.7958, 0.6208], ["O", 0.8099, 0.6514, 0.6208], ["O", 0.2345, 0.2459, 0.811], ["Ti", 0.9503, 0.5631, 0.8102], ["O", 0.5588, 0.2547, 0.8653], ["O", 0.8387, 0.0996, 0.6742], ["O", 0.2609, 0.2989, 0.6575], ["O", 0.1569, 0.4004, 0.6194], ["O", 0.2857, 0.6735, 0.6688], ["O", 0.0525, 0.407, 0.6681], ["O", 0.8564, 0.1831, 0.6214], ["O", 0.7763, 0.3428, 0.6744], ["Ti", 0.553, 0.4358, 0.8773], ["O", 0.6092, 0.1464, 0.815], ["Ti", 0.6673, 0.6873, 0.6481], ["O", 0.4665, 0.4993, 0.9612], ["Ti", 0.4008, 0.9903, 0.6976], ["O", 0.0057, 0.5372, 0.962], ["O", 0.5052, 0.4974, 0.6233], ["Ti", 0.0924, 0.0616, 0.8001], ["O", 0.4916, 0.273, 0.7951], ["O", 0.8149, 0.829, 0.6643], ["O", 0.7244, 0.8995, 0.7745], ["O", 0.6708, 0.3763, 0.961], ["O", 0.3001, 0.4964, 0.8145], ["Lu", 0.841, 0.4565, 0.9287], ["Ti", 0.3565, 0.995, 0.9455], ["O", 0.9677, 0.0032, 0.9617], ["Ti", 0.573, 0.711, 0.7757], ["O", 0.4294, 0.4658, 0.7681], ["Ti", 0.4207, 0.0804, 0.7914], ["O", 0.877, 0.2016, 0.8475], ["O", 0.3974, 0.3849, 0.8961], ["O", 0.2985, 0.9703, 0.8729], ["O", 0.0263, 0.6439, 0.9147], ["O", 0.8374, 0.3152, 0.9007], ["O", 0.2921, 0.2379, 0.7242], ["O", 0.9195, 0.7442, 0.7294], ["O", 0.4993, 0.9537, 0.6711], ["O", 0.3106, 0.8482, 0.9219], ["Ti", 0.8143, 0.5182, 0.6439], ["O", 0.6199, 0.0448, 0.8834], ["Ti", 0.7996, 0.5803, 0.7433], ["Ti", 0.6377, 0.338, 0.6993], ["O", 0.6989, 0.5451, 0.6661], ["O", 0.129, 0.5622, 0.7156], ["O", 0.0912, 0.9792, 0.8329], ["O", 0.8292, 0.455, 0.7214]]}, "structure_after_r2scan": {"lattice_angstrom": [[9.567, 5.524, 0.0], [-9.567, 5.524, 0.0], [0.0, 0.0, 48.094]], "sites_fractional": [["Ga", 0.0012, 0.5021, 0.582], ["Ga", 0.1697, 0.8363, 0.584], ["Ga", 0.0084, 0.0059, 0.584], ["Ga", 0.1707, 0.3411, 0.5822], ["Ga", 0.3364, 0.6694, 0.5805], ["Ga", 0.3402, 0.1684, 0.5825], ["Ga", 0.5034, 0.5009, 0.5835], ["Ga", 0.6659, 0.8314, 0.5832], ["Ga", 0.506, 0.9969, 0.5843], ["Ga", 0.6727, 0.3334, 0.5839], ["Ga", 0.8349, 0.6666, 0.5824], ["Ga", 0.8398, 0.1684, 0.5843], ["N", 0.168, 0.6705, 0.5695], ["N", 0.3393, 0.0004, 0.5705], ["N", 0.1746, 0.1743, 0.57], ["N", 0.339, 0.503, 0.5693], ["N", 0.5033, 0.8334, 0.5686], ["N", 0.5064, 0.3349, 0.5703], ["N", 0.6688, 0.6668, 0.5697], ["N", 0.8369, 0.9987, 0.5712], ["N", 0.671, 0.1662, 0.5708], ["N", 0.8352, 0.5006, 0.5693], ["N", 0.0026, 0.8359, 0.5707], ["N", 0.0019, 0.3357, 0.5693], ["Ga", 0.1664, 0.6676, 0.5291], ["Ga", 0.3345, 0.9997, 0.5298], ["Ga", 0.1678, 0.1679, 0.5294], ["Ga", 0.3343, 0.5001, 0.529], ["Ga", 0.5009, 0.834, 0.5288], ["Ga", 0.5012, 0.3337, 0.5297], ["Ga", 0.6667, 0.6667, 0.5294], ["Ga", 0.8337, 0.9997, 0.5301], ["Ga", 0.6672, 0.1665, 0.5301], ["Ga", 0.8331, 0.4997, 0.5292], ["Ga", 0.0003, 0.8338, 0.5298], ["Ga", 0.9997, 0.3333, 0.5292], ["N", 0.0, 0.5, 0.5161], ["N", 0.1667, 0.8333, 0.5161], ["N", 0.0, 0.0, 0.5161], ["N", 0.1667, 0.3333, 0.5161], ["N", 0.3333, 0.6667, 0.5161], ["N", 0.3333, 0.1667, 0.5161], ["N", 0.5, 0.5, 0.5161], ["N", 0.6667, 0.8333, 0.5161], ["N", 0.5, 0.0, 0.5161], ["N", 0.6667, 0.3333, 0.5161], ["N", 0.8333, 0.6667, 0.5161], ["N", 0.8333, 0.1667, 0.5161], ["Ga", 0.0, 0.5, 0.4754], ["Ga", 0.1667, 0.8333, 0.4754], ["Ga", 0.0, 0.0, 0.4754], ["Ga", 0.1667, 0.3333, 0.4754], ["Ga", 0.3333, 0.6667, 0.4754], ["Ga", 0.3333, 0.1667, 0.4754], ["Ga", 0.5, 0.5, 0.4754], ["Ga", 0.6667, 0.8333, 0.4754], ["Ga", 0.5, 0.0, 0.4754], ["Ga", 0.6667, 0.3333, 0.4754], ["Ga", 0.8333, 0.6667, 0.4754], ["Ga", 0.8333, 0.1667, 0.4754], ["N", 0.1667, 0.6667, 0.4621], ["N", 0.3333, 1.0, 0.4621], ["N", 0.1667, 0.1667, 0.4621], ["N", 0.3333, 0.5, 0.4621], ["N", 0.5, 0.8333, 0.4621], ["N", 0.5, 0.3333, 0.4621], ["N", 0.6667, 0.6667, 0.4621], ["N", 0.8333, 1.0, 0.4621], ["N", 0.6667, 0.1667, 0.4621], ["N", 0.8333, 0.5, 0.4621], ["N", 0.0, 0.8333, 0.4621], ["N", 1.0, 0.3333, 0.4621], ["Ga", 0.1667, 0.6667, 0.4214], ["Ga", 0.3333, 1.0, 0.4214], ["Ga", 0.1667, 0.1667, 0.4214], ["Ga", 0.3333, 0.5, 0.4214], ["Ga", 0.5, 0.8333, 0.4214], ["Ga", 0.5, 0.3333, 0.4214], ["Ga", 0.6667, 0.6667, 0.4214], ["Ga", 0.8333, 1.0, 0.4214], ["Ga", 0.6667, 0.1667, 0.4214], ["Ga", 0.8333, 0.5, 0.4214], ["Ga", 0.0, 0.8333, 0.4214], ["Ga", 1.0, 0.3333, 0.4214], ["N", 0.0, 0.5, 0.4081], ["N", 0.1667, 0.8333, 0.4081], ["N", 0.0, 0.0, 0.4081], ["N", 0.1667, 0.3333, 0.4081], ["N", 0.3333, 0.6667, 0.4081], ["N", 0.3333, 0.1667, 0.4081], ["N", 0.5, 0.5, 0.4081], ["N", 0.6667, 0.8333, 0.4081], ["N", 0.5, 0.0, 0.4081], ["N", 0.6667, 0.3333, 0.4081], ["N", 0.8333, 0.6667, 0.4081], ["N", 0.8333, 0.1667, 0.4081], ["Ga", 0.0, 0.5, 0.3674], ["Ga", 0.1667, 0.8333, 0.3674], ["Ga", 0.0, 0.0, 0.3674], ["Ga", 0.1667, 0.3333, 0.3674], ["Ga", 0.3333, 0.6667, 0.3674], ["Ga", 0.3333, 0.1667, 0.3674], ["Ga", 0.5, 0.5, 0.3674], ["Ga", 0.6667, 0.8333, 0.3674], ["Ga", 0.5, 0.0, 0.3674], ["Ga", 0.6667, 0.3333, 0.3674], ["Ga", 0.8333, 0.6667, 0.3674], ["Ga", 0.8333, 0.1667, 0.3674], ["N", 0.1667, 0.6667, 0.3541], ["N", 0.3333, 1.0, 0.3541], ["N", 0.1667, 0.1667, 0.3541], ["N", 0.3333, 0.5, 0.3541], ["N", 0.5, 0.8333, 0.3541], ["N", 0.5, 0.3333, 0.3541], ["N", 0.6667, 0.6667, 0.3541], ["N", 0.8333, 1.0, 0.3541], ["N", 0.6667, 0.1667, 0.3541], ["N", 0.8333, 0.5, 0.3541], ["N", 0.0, 0.8333, 0.3541], ["N", 1.0, 0.3333, 0.3541], ["H", 0.3333, 1.0, 0.3329], ["H", 0.1667, 0.1667, 0.3329], ["H", 0.3333, 0.5, 0.3329], ["H", 0.5, 0.8333, 0.3329], ["H", 0.6667, 0.6667, 0.3329], ["H", 0.6667, 0.1667, 0.3329], ["H", 0.8333, 0.5, 0.3329], ["H", 0.0, 0.8333, 0.3329], ["H", 1.0, 0.3333, 0.3329], ["Ga", 0.0004, 0.5001, 0.9994], ["Ga", 0.1649, 0.833, 0.0015], ["Ga", 0.9943, 0.0002, 0.9993], ["Ga", 0.1614, 0.3292, 0.9974], ["Ga", 0.3265, 0.6655, 0.0021], ["Ga", 0.3283, 0.1619, 0.0001], ["Ga", 0.4933, 0.4953, 0.0002], ["Ga", 0.6592, 0.8313, 0.9981], ["Ga", 0.4989, 0.9994, 0.0028], ["Ga", 0.665, 0.334, 0.998], ["Ga", 0.8306, 0.6643, 0.0065], ["Ga", 0.8303, 0.1668, 0.9991], ["N", 0.1622, 0.6665, 0.0146], ["N", 0.33, 0.9984, 0.0148], ["N", 0.1632, 0.1644, 0.0131], ["N", 0.3277, 0.4964, 0.0131], ["N", 0.4962, 0.8301, 0.0143], ["N", 0.4975, 0.3317, 0.0128], ["N", 0.6624, 0.6643, 0.0127], ["N", 0.8246, 0.9958, 0.0129], ["N", 0.6664, 0.1702, 0.0131], ["N", 0.8318, 0.498, 0.0135], ["N", 0.9969, 0.8339, 0.0132], ["N", 0.9986, 0.3336, 0.013], ["Ga", 0.166, 0.6664, 0.0545], ["Ga", 0.3332, 0.0004, 0.0546], ["Ga", 0.1666, 0.1672, 0.0534], ["Ga", 0.3314, 0.4983, 0.0536], ["Ga", 0.4998, 0.8328, 0.0543], ["Ga", 0.4998, 0.3328, 0.0534], ["Ga", 0.6643, 0.6667, 0.0542], ["Ga", 0.8317, 0.9996, 0.0533], ["Ga", 0.6677, 0.168, 0.0536], ["Ga", 0.8333, 0.4977, 0.0544], ["Ga", 0.0013, 0.8355, 0.0545], ["Ga", 0.0005, 0.3332, 0.0532], ["N", 0.0, 0.5, 0.0673], ["N", 0.1667, 0.8333, 0.0673], ["N", 0.0, 0.0, 0.0673], ["N", 0.1667, 0.3333, 0.0673], ["N", 0.3333, 0.6667, 0.0673], ["N", 0.3333, 0.1667, 0.0673], ["N", 0.5, 0.5, 0.0673], ["N", 0.6667, 0.8333, 0.0673], ["N", 0.5, 0.0, 0.0673], ["N", 0.6667, 0.3333, 0.0673], ["N", 0.8333, 0.6667, 0.0673], ["N", 0.8333, 0.1667, 0.0673], ["Ga", 0.0, 0.5, 0.108], ["Ga", 0.1667, 0.8333, 0.108], ["Ga", 0.0, 0.0, 0.108], ["Ga", 0.1667, 0.3333, 0.108], ["Ga", 0.3333, 0.6667, 0.108], ["Ga", 0.3333, 0.1667, 0.108], ["Ga", 0.5, 0.5, 0.108], ["Ga", 0.6667, 0.8333, 0.108], ["Ga", 0.5, 0.0, 0.108], ["Ga", 0.6667, 0.3333, 0.108], ["Ga", 0.8333, 0.6667, 0.108], ["Ga", 0.8333, 0.1667, 0.108], ["N", 0.1667, 0.6667, 0.1213], ["N", 0.3333, 1.0, 0.1213], ["N", 0.1667, 0.1667, 0.1213], ["N", 0.3333, 0.5, 0.1213], ["N", 0.5, 0.8333, 0.1213], ["N", 0.5, 0.3333, 0.1213], ["N", 0.6667, 0.6667, 0.1213], ["N", 0.8333, 1.0, 0.1213], ["N", 0.6667, 0.1667, 0.1213], ["N", 0.8333, 0.5, 0.1213], ["N", 0.0, 0.8333, 0.1213], ["N", 1.0, 0.3333, 0.1213], ["Ga", 0.1667, 0.6667, 0.162], ["Ga", 0.3333, 1.0, 0.162], ["Ga", 0.1667, 0.1667, 0.162], ["Ga", 0.3333, 0.5, 0.162], ["Ga", 0.5, 0.8333, 0.162], ["Ga", 0.5, 0.3333, 0.162], ["Ga", 0.6667, 0.6667, 0.162], ["Ga", 0.8333, 1.0, 0.162], ["Ga", 0.6667, 0.1667, 0.162], ["Ga", 0.8333, 0.5, 0.162], ["Ga", 0.0, 0.8333, 0.162], ["Ga", 1.0, 0.3333, 0.162], ["N", 0.0, 0.5, 0.1753], ["N", 0.1667, 0.8333, 0.1753], ["N", 0.0, 0.0, 0.1753], ["N", 0.1667, 0.3333, 0.1753], ["N", 0.3333, 0.6667, 0.1753], ["N", 0.3333, 0.1667, 0.1753], ["N", 0.5, 0.5, 0.1753], ["N", 0.6667, 0.8333, 0.1753], ["N", 0.5, 0.0, 0.1753], ["N", 0.6667, 0.3333, 0.1753], ["N", 0.8333, 0.6667, 0.1753], ["N", 0.8333, 0.1667, 0.1753], ["Ga", 0.0, 0.5, 0.216], ["Ga", 0.1667, 0.8333, 0.216], ["Ga", 0.0, 0.0, 0.216], ["Ga", 0.1667, 0.3333, 0.216], ["Ga", 0.3333, 0.6667, 0.216], ["Ga", 0.3333, 0.1667, 0.216], ["Ga", 0.5, 0.5, 0.216], ["Ga", 0.6667, 0.8333, 0.216], ["Ga", 0.5, 0.0, 0.216], ["Ga", 0.6667, 0.3333, 0.216], ["Ga", 0.8333, 0.6667, 0.216], ["Ga", 0.8333, 0.1667, 0.216], ["N", 0.1667, 0.6667, 0.2293], ["N", 0.3333, 1.0, 0.2293], ["N", 0.1667, 0.1667, 0.2293], ["N", 0.3333, 0.5, 0.2293], ["N", 0.5, 0.8333, 0.2293], ["N", 0.5, 0.3333, 0.2293], ["N", 0.6667, 0.6667, 0.2293], ["N", 0.8333, 1.0, 0.2293], ["N", 0.6667, 0.1667, 0.2293], ["N", 0.8333, 0.5, 0.2293], ["N", 0.0, 0.8333, 0.2293], ["N", 1.0, 0.3333, 0.2293], ["H", 0.3333, 1.0, 0.2505], ["H", 0.1667, 0.1667, 0.2505], ["H", 0.3333, 0.5, 0.2505], ["H", 0.5, 0.8333, 0.2505], ["H", 0.6667, 0.6667, 0.2505], ["H", 0.6667, 0.1667, 0.2505], ["H", 0.8333, 0.5, 0.2505], ["H", 0.0, 0.8333, 0.2505], ["H", 1.0, 0.3333, 0.2505], ["O", 0.0073, 0.5243, 0.6206], ["O", 0.5347, 0.9708, 0.621], ["O", 0.9491, 0.5759, 0.6713], ["O", 0.0087, 0.9725, 0.7224], ["O", 0.4626, 0.1276, 0.918], ["Ti", 0.1509, 0.5212, 0.6388], ["O", 0.7173, 0.6384, 0.7569], ["O", 0.5072, 0.2567, 0.6738], ["O", 0.3025, 0.6453, 0.9635], ["O", 0.9767, 0.0796, 0.8047], ["O", 0.2534, 0.9877, 0.7809], ["Lu", 0.2727, 0.6309, 0.8152], ["O", 0.1723, 0.8725, 0.6219], ["O", 0.9366, 0.1107, 0.9077], ["Ti", 0.9537, 0.449, 0.6922], ["O", 0.0891, 0.6566, 0.8317], ["Ti", 0.4434, 0.3297, 0.6459], ["Ti", 0.2913, 0.6052, 0.7033], ["Ti", 0.8272, 0.1471, 0.8852], ["O", 0.5114, 0.3564, 0.8365], ["Ti", 0.8767, 0.9398, 0.6892], ["O", 0.2334, 0.917, 0.7224], ["O", 0.3891, 0.6574, 0.8537], ["O", 0.1383, 0.2979, 0.9599], ["O", 0.5994, 0.4161, 0.7239], ["O", 0.5902, 0.5815, 0.8091], ["O", 0.4898, 0.7471, 0.7996], ["O", 0.0581, 0.4286, 0.8076], ["Ti", 0.5565, 0.6822, 0.8373], ["Ti", 0.6117, 0.2554, 0.8278], ["O", 0.2866, 0.0009, 0.6747], ["O", 0.3784, 0.7886, 0.7194], ["Ti", 0.1998, 0.8483, 0.8433], ["Ti", 0.4202, 0.7841, 0.7586], ["O", 0.7899, 0.4005, 0.8249], ["O", 0.1763, 0.8403, 0.9631], ["Ti", 0.4881, 0.0521, 0.8865], ["O", 0.1895, 0.3814, 0.8684], ["O", 0.5236, 0.6832, 0.6655], ["Lu", 0.7603, 0.0111, 0.815], ["O", 0.927, 0.5677, 0.7746], ["O", 0.6982, 0.3351, 0.6224], ["O", 0.3362, 0.8774, 0.8194], ["Ti", 0.4175, 0.3869, 0.7301], ["Ti", 0.8492, 0.8325, 0.7468], ["O", 0.3868, 0.601, 0.9121], ["O", 0.7538, 0.8545, 0.7181], ["O", 0.9932, 0.8756, 0.7743], ["O", 0.3584, 0.1652, 0.6216], ["O", 0.3217, 0.6725, 0.6188], ["Ti", 0.4494, 0.6378, 0.9474], ["Ti", 0.1955, 0.0172, 0.641], ["Lu", 0.4896, 0.3255, 0.9376], ["Ti", 0.4695, 0.7879, 0.6434], ["O", 0.0632, 0.0493, 0.6208], ["Ti", 0.3564, 0.5066, 0.8797], ["O", 0.4769, 0.6614, 0.7491], ["O", 0.7022, 0.8459, 0.8415], ["O", 0.6684, 0.4383, 0.9059], ["Lu", 0.1185, 0.7922, 0.7571], ["O", 0.0758, 0.0327, 0.6729], ["O", 0.5373, 0.1091, 0.7132], ["Lu", 0.699, 0.1206, 0.6496], ["O", 0.6045, 0.7808, 0.9617], ["O", 0.505, 0.9719, 0.7657], ["Lu", 0.0439, 0.1988, 0.6489], ["O", 0.3454, 0.4753, 0.7095], ["O", 0.2458, 0.7025, 0.7725], ["O", 0.5516, 0.5655, 0.8666], ["Lu", 0.099, 0.2769, 0.8296], ["Ti", 0.4094, 0.3672, 0.8055], ["Ti", 0.9794, 0.1495, 0.9451], ["O", 0.344, 0.147, 0.9624], ["O", 0.8449, 0.1747, 0.9613], ["Ti", 0.1586, 0.6894, 0.9399], ["O", 0.4917, 0.9904, 0.9653], ["Ti", 0.1826, 0.0382, 0.7056], ["O", 0.6252, 0.7881, 0.6208], ["O", 0.8125, 0.6395, 0.6205], ["O", 0.2416, 0.2013, 0.8105], ["Ti", 0.9562, 0.5122, 0.8095], ["O", 0.5658, 0.2186, 0.8666], ["O", 0.8476, 0.0742, 0.6741], ["O", 0.2813, 0.2873, 0.6583], ["O", 0.163, 0.3831, 0.6197], ["O", 0.2769, 0.6546, 0.6675], ["O", 0.0531, 0.3901, 0.6676], ["O", 0.8638, 0.1691, 0.6219], ["O", 0.7707, 0.3075, 0.6749], ["Ti", 0.5523, 0.3985, 0.8764], ["O", 0.6067, 0.0911, 0.818], ["Ti", 0.6563, 0.6668, 0.6467], ["O", 0.4691, 0.4886, 0.9612], ["Ti", 0.3981, 0.9518, 0.6982], ["O", 0.0077, 0.5322, 0.9622], ["O", 0.5044, 0.4885, 0.6217], ["Ti", 0.1026, 0.0167, 0.8003], ["O", 0.4982, 0.2201, 0.7956], ["O", 0.8113, 0.7987, 0.6645], ["O", 0.7418, 0.8642, 0.7751], ["O", 0.6759, 0.3686, 0.9605], ["O", 0.3147, 0.4557, 0.8158], ["Lu", 0.8466, 0.4405, 0.928], ["Ti", 0.3578, 0.9866, 0.9458], ["O", 0.973, 0.0008, 0.962], ["Ti", 0.5959, 0.6799, 0.7775], ["O", 0.4247, 0.4074, 0.7672], ["Ti", 0.4299, 0.0285, 0.7925], ["O", 0.8822, 0.1633, 0.8478], ["O", 0.3995, 0.3519, 0.8961], ["O", 0.3109, 0.9375, 0.872], ["O", 0.0324, 0.6308, 0.9141], ["O", 0.85, 0.3034, 0.8992], ["O", 0.2979, 0.205, 0.7218], ["O", 0.9291, 0.703, 0.729], ["O", 0.5055, 0.9273, 0.6713], ["O", 0.3161, 0.8383, 0.9226], ["Ti", 0.8041, 0.5006, 0.6429], ["O", 0.6312, 0.02, 0.887], ["Ti", 0.8073, 0.5422, 0.7436], ["Ti", 0.6294, 0.2912, 0.7009], ["O", 0.6623, 0.5066, 0.6618], ["O", 0.1162, 0.5391, 0.7152], ["O", 0.1007, 0.9283, 0.8323], ["O", 0.8212, 0.4069, 0.7224]]}, "definitions": "The barrier for holes is the channel's valence edge less the insulator's, and that for electrons is the insulator's conduction edge less the channel's. By our own rule, the glass's valence edge passes over one filled level for every 20 anions, which in oxides usually puts it 0.2 to 0.7 eV under the highest, and with nitrogen can put it further. Its conduction edge passes over up to as many empty levels that are spread over fewer than ten atoms.", "run_times": ["r²SCAN and HSE06 on the channel's crystal (4 atoms): 11 s on 16 vCPUs (Intel Xeon).", "melt, quench and vibrations of the glass with PET-MAD, 6 runs (116 atoms): 1,855 to 2,951 s each on 4 vCPUs (AMD EPYC).", "r²SCAN relaxation of the glass in the DFT code, 6 runs (116 atoms): 301 to 1,488 s each on 16 vCPUs (Intel Xeon).", "levels of the glass in the DFT code, once with HSE06 and twice with dielectric-dependent PBE0, 6 runs (116 atoms): 698 to 1,049 s each on 16 vCPUs (Intel Xeon).", "melt and quench of the insulator on the channel with PET-MAD, 10 runs (293 atoms): 819 to 1,983 s each on 16 vCPUs (AMD EPYC, Intel Xeon).", "r²SCAN relaxation of the stack in the DFT code, 10 runs (383 atoms): 527 to 1,035 s each on 16 vCPUs (Intel Xeon)."]}